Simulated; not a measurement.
{"formula": "Ag3SnTe3", "space_group": "R-3", "property": "relaxed structure and formation energy", "method": {"name": "r²SCAN+rVV10", "program": "dft", "known_error": "On compounds with a large volume per atom in our tests, it missed measured formation enthalpies by 0.06 eV per atom and volumes by 1.7% on average. Its competing phases and elements may have used any of our builds. Put on one zero, their energies agreed within 0.13 meV per atom in nine of ten, but about one magnetic run in fifty ended in another state."}, "notes": ["A learned potential took the relaxation's first steps, and DFT finished it. No distortion of lower symmetry was looked for, except any that an order of spins or orbitals brings, so the crystal may be unstable against one.", "The values with spin–orbit coupling rest on a further run, with no atom moved. All the others leave it out.", "The hull is built from a list of measured and predicted phases of these elements, in the same method. Most of those were relaxed by a learned potential and then loosely by DFT, which in a few left the potential's cell as it was.", "In our tests the cohesive energies of 22 transition metals missed by 0.4 eV per atom on average, and a compound carries its elements' errors in proportion.", "The states at the Fermi level are averaged over about 0.1 eV.", "The formation energy is relative to fcc Ag, grey Sn and trigonal Te.", "Our list of phases has no other structure of this formula, so none was compared.", "r²SCAN+rVV10 puts Cu's and Ag's filled d levels too high, so such a compound's gap is typically 0.6 to 1.1 eV too narrow, and can close."], "values": {"formation_energy_eV_per_atom": -0.109, "energy_above_hull_meV_per_atom": 45, "cohesive_energy_eV_per_atom": 3.04, "band_gap_eV": 0.0, "states_at_fermi_level_per_eV_per_atom": 0.25, "unenhanced_sommerfeld_coefficient_mJ_per_K2_per_mol_of_atoms": 0.59, "density_g_per_cm3": 7.27, "volume_Å3_per_atom": 26.91, "magnetic_order": "none", "formation_energy_with_spin_orbit_eV_per_atom": -0.104, "band_gap_with_spin_orbit_eV": 0.0, "states_at_fermi_level_with_spin_orbit_per_eV_per_atom": 0.27, "dimensions_of_bonding": 3, "is_polar": false, "nearest_neighbours_Å": {"Ag–Te": 2.81, "Sn–Te": 3.06}, "neighbours": {"Ag": "4 Te at 2.81 to 2.98 Å and 3 Ag (2 at 2.87 and 1 at 3.03 Å) [AgTe₄, with angles of 91 to 123°]", "Sn": "6 Te (3 at 3.06 and 3 at 3.08 Å) [SnTe₆ octahedron, angles 84 to 93°]", "Te": "4 Ag at 2.81 to 2.98 Å and 2 Sn at 3.06 and 3.08 Å"}, "shortest_distances_of_other_pairs_Å": {"Ag–Sn": 3.88}, "lowest_mixture_of_other_formulas": [{"formula": "AgSnTe2", "space_group": "R-3m", "share_of_atoms": 0.571, "formation_energy_eV_per_atom": -0.208, "structure_is_by_analogy": true}, {"formula": "Ag2Te", "space_group": "P2_1/c", "share_of_atoms": 0.429, "formation_energy_eV_per_atom": -0.081, "structure_is_from": "the Materials Project"}], "energy_above_that_mixture_meV_per_atom": 45}, "structure": {"cell": {"a": 7.584, "c": 22.692}, "sites": [["Ag", "18f", 0.0074, 0.3622, 0.3652], ["Sn", "6c", 0, 0, 0.167], ["Te", "18f", 0.0015, 0.6811, 0.4265]], "relaxed_in": "r²SCAN+rVV10", "before_relaxation": {"source": "a calculated one from the Alexandria database", "space_group": "R-3", "cell": {"a": 7.75, "c": 22.868}, "sites": [["Ag", "18f", 0.0044, 0.3548, 0.3669], ["Sn", "6c", 0, 0, 0.167], ["Te", "18f", 0.0023, 0.6763, 0.4252]]}}, "notes_on_the_results": {"notes": ["Through its 4 Te, Ag shares edges with 3 Ag and 2 Sn, and corners with 6 Ag (Ag–Te–Ag 93 to 107°) and 4 Sn. Through its 6 Te, Sn shares edges with 6 Ag and 3 Sn, and corners with 12 Ag.", "No lower state came from starting with parallel spins.", "It has no gap, as the valence and conduction bands overlap, by at least 0.56 eV.", "With spin–orbit coupling it has no gap, as the valence and conduction bands overlap by at least 0.44 eV. Without it there is none, as they overlap by at least 0.56 eV. The two overlaps come from different k-points, so a change in them needn't all be the coupling's."]}, "run_times": {"relaxation_and_ground_state": ["The learned potential PET-MAD, first guess at the structure, which DFT may not use (14 atoms): 15 s on 4 vCPUs (Intel Xeon).", "r²SCAN+rVV10 single point, 5 runs (14 atoms): from 11 s (25 k-points, spin-polarised) to 51 s (245 k-points) on 4 vCPUs, summing to 2.1 min.", "r²SCAN+rVV10 relaxation (14 atoms, 4×4×4 k-mesh, 6 steps): 34 s on 4 vCPUs (AMD EPYC).", "r²SCAN+rVV10 relaxation (14 atoms, 100 k-points, 4 steps): 3 s on one H100 GPU.", "r²SCAN+rVV10 single point with band energies, 2 runs (14 atoms, 128 k-points): 12 s (bands at 30 k-points) and 18 s (bands at 112 k-points) on 16 vCPUs (AMD EPYC).", "r²SCAN+rVV10 single point with band energies (14 atoms, 128 k-points, bands at 30 k-points): 24 s on 4 vCPUs (AMD EPYC).", "r²SCAN+rVV10 single point with density of states (14 atoms, 4×4×4 k-mesh, 8×8×8 k-mesh for the density of states): 11 s on 16 vCPUs (AMD EPYC).", "r²SCAN+rVV10+SOC single point with density of states (14 atoms, 4×4×4 k-mesh, 8×8×8 k-mesh for the density of states): 56 s on 16 vCPUs (AMD EPYC).", "r²SCAN+rVV10+SOC single point with band energies (14 atoms, 4×4×4 k-mesh, bands at 11 k-points): 29 s on 16 vCPUs (AMD EPYC).", "Together these used 47 vCPU-minutes and 3 s of an H100."]}}